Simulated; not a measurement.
{"formula": "Cu2CdSnTe4", "space_group": "I-42m", "property": "infrared spectrum", "method": {"name": "r²SCAN+rVV10, from the harmonic vibrations at Γ and the Born charges, with the response to a field in r²SCAN", "program": "dft", "known_error": "In our tests of r²SCAN on 200 measured infrared and Raman lines of 41 crystals, half of the frequencies were within 1.6% and nine in ten within 7%, soft ones worst, but no intensity was compared with a measurement."}, "notes": ["By symmetry, the optical modes are 2A1 + 2B1, seen in Raman spectra alone; 4B2 + 6E, seen in both Raman and infrared spectra; and A2, seen in neither.", "The lines are at their harmonic, transverse frequencies. Stability away from Γ wasn't calculated. Only some are described one by one, mostly the strongest. Intensities are areas, averaged over directions and for a mole of the formula as it's written. A relative one has the largest as 100. Brackets give the direction of the field that is absorbed. Only the main shares of the kinetic energy are given. A line with no motion named may still stretch bonds.", "The remaining notes are on the crystal's structure and ground state.", "r²SCAN+rVV10 puts Cu's and Ag's filled d levels too high, so such a compound's gap is typically 0.6 to 1.1 eV too narrow, and can close.", "With spin–orbit coupling a gap in r²SCAN+rVV10 is usually too narrow, so it needn't be nearer the real one than the gap without."], "caution": "Some of these results are doubtful; see the notes after them.", "structure": {"cell": {"a": 6.218, "c": 12.3}, "sites": [["Cu", "4d", 0, 0.5, 0.25], ["Cd", "2a", 0, 0, 0], ["Sn", "2b", 0, 0, 0.5], ["Te", "8i", 0.2479, 0.2479, 0.358]], "relaxed_in": "r²SCAN+rVV10", "starting_structure": "a calculated one from the Materials Project"}, "values": {"infrared_active_lines": 10, "strongest_line_cm-1": null}, "ground_state": {"method": "r²SCAN+rVV10", "program": "dft", "energy_above_hull_meV_per_atom": 12, "magnetic_order": "none"}, "notes_on_the_results": {"notes": ["In r²SCAN+rVV10 the least direct gap is only 0.19 eV, which is too small for us to rely on the response to a field. The response to a field didn't converge with the k-points. The DFT code puts the error of ε∞ at 12. So the spectrum's numbers are only as calculated, and none but the number of lines counts as a value.", "Of the other modes, the infrared spectrum allows those at 60, 65 and 136 cm⁻¹, and forbids those at 61, 127, 132, 139 and 163 cm⁻¹.", "The Born charges, as means over directions and each element's atoms, are 0.86 for Cu, 2.39 for Cd, 2.62 for Sn and −1.68 for Te.", "Spin–orbit coupling closes the gap in r²SCAN+rVV10, so these values, which leave it out, may be far off."]}, "run_times": {"this_property": ["r²SCAN+rVV10 finite-difference Γ-point phonons with their ground state (8 atoms, 144 k-points): 8.0 min on 16 vCPUs (Intel Xeon).", "r²SCAN DFPT permittivity and Born charges with their ground state (8 atoms, 144 k-points, 1,152-point k-mesh for the field's response in a reduced basis): 4.9 min on 16 vCPUs (Intel Xeon).", "r²SCAN DFPT permittivity and Born charges with their ground state (8 atoms, 800 k-points, 1,920-point k-mesh for the field's response in a reduced basis): 28 min on 32 vCPUs (AMD EPYC).", "Together these used 18 vCPU-hours."]}}